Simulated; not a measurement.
{"formula": "SrClF", "space_group": "P4/nmm", "property": "relaxed structure and ground state", "method": {"name": "optB88-vdW", "program": "VASP 6.6.1", "in_general": "The crystal is relaxed with density functional theory in VASP, a plane-wave PAW code, using optB88-vdW, a nonlocal van der Waals functional, with spin. DFT starts from a learned potential's guess (PET-MAD or PET-OMat) where that lies near the starting structure, and from the starting structure too where the guess goes far. A few collinear magnetic orders are tried wherever a moment survives, and the relaxation keeps the starting symmetry unless such an order lowers it. All this is at 0 K, for perfectly ordered crystals, without zero-point energy, spin–orbit coupling or a Hubbard U. VASP gives the energies, forces and stresses, and our own optimiser moves the atoms and the cell, with the stress corrected for the finite cutoff."}, "values": {"volume_Å3_per_atom": 19.76, "density_g_per_cm3": 3.98, "formation_energy_eV_per_atom": -3.575, "band_gap_eV": 5.92, "least_direct_gap_eV": 5.92, "magnetic_order": "none"}, "structure": {"origin_choice": 2, "cell": {"a": 4.121, "c": 6.981}, "sites": [["Sr", "2c", 0.25, 0.25, 0.2019], ["Cl", "2c", 0.25, 0.25, 0.6439], ["F", "2a", 0.75, 0.25, 0]], "relaxed_in": "optB88-vdW", "starting_structure": "a measured one from the Crystallography Open Database", "before_relaxation": {"space_group": "P4/nmm", "origin_choice": 2, "cell": {"a": 4.126, "c": 6.958}, "sites": [["Sr", "2c", 0.25, 0.25, 0.2015], ["Cl", "2c", 0.25, 0.25, 0.6429], ["F", "2a", 0.75, 0.25, 0]]}}, "measured": ["Measured at an unlisted temperature: a = 4.126 Å and c = 6.958 Å (Sauvage, Acta Crystallographica B, 1974; COD 9013892). The relaxed volume is 0.1% larger. In the measured cell, the relaxed fractional coordinates put every atom within 0.01 Å of its measured place."], "notes_on_the_results": {"notes": ["Relaxed SrClF: space group P4/nmm, 6 atoms in the primitive cell, 19.76 Å³ per atom, 3.98 g/cm³", "Neighbours: Sr has 4 F at 2.50 Å and 5 Cl (1 at 3.09 and 4 at 3.11 Å). Cl has 5 Sr (1 at 3.09 and 4 at 3.11 Å). F has 4 Sr at 2.50 Å.", "Formation energy: −3.575 eV per atom, from fcc Sr (space group Fm-3m), Cl₂ molecules and F₂ molecules.", "Magnetism: no moments survive from a start with parallel spins.", "Band gap (optB88-vdW): 5.92 eV, direct, at Γ."]}, "run_times": {"this_calculation": ["VASP, optB88-vdW single point, 2 runs (6 atoms): 23 s (36 k-points, spin-polarised, light settings) and 35 s (150 k-points) on 16 vCPUs (AMD EPYC).", "The learned potential PET-OMat, finite-difference Hessian to precondition DFT's relaxation (6 atoms): 6 s on 4 vCPUs (AMD EPYC).", "VASP, optB88-vdW relaxation (6 atoms, 36 k-points, 3 steps): 48 s on 16 vCPUs (AMD EPYC).", "VASP, optB88-vdW single point with band energies (6 atoms, 72 k-points, bands at 69 k-points): 40 s on 16 vCPUs (AMD EPYC).", "Together these used 39 vCPU-minutes."]}}